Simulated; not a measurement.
{"formula": "SnSeS", "space_group": "P6_3mc", "property": "vacancy", "of": {"defect": "S vacancy", "charge": 0}, "method": {"name": "r²SCAN+rVV10 supercell, relaxed in a fixed cell", "program": "dft", "known_error": "In 25 pure metals the vacancy's energy was 0.3 eV from the measured one on average and up to 1.1 eV off, and five vacancies other than O's in compounds with a gap were 0.2 to 1.1 eV too low; no alloy or metallic compound was checked, and of magnetic compounds only two oxides, whose O vacancies were 0.3 and 0.9 eV too high."}, "notes": ["It is in a supercell of 72 atoms that repeats every 12.2 Å.", "In the compound the chemical potential of S is at most its element's, and wherever it is lower, the vacancy costs less by as much.", "Only the neutral defect was calculated, though in a crystal with a gap a charged one may cost less.", "The values leave out spin–orbit coupling.", "The remaining notes are on the crystal's structure and ground state.", "With spin–orbit coupling a gap in r²SCAN+rVV10 is usually too narrow, so it needn't be nearer the real one than the gap without."], "caution": "Some of these results are doubtful; see the notes after them.", "values": {"formation_energy_with_its_atom_put_in_its_element_eV": 1.98, "element_as": "orthorhombic S₈ (space group Fddd)", "change_of_net_moment_muB": 0.0}, "structure": {"cell": {"a": 3.743, "c": 12.249}, "sites": [["Sn", "2b", "1/3", "2/3", 0], ["Se", "2b", "1/3", "2/3", 0.3701], ["S", "2a", 0, 0, 0.1184]], "relaxed_in": "r²SCAN+rVV10", "starting_structure": "a calculated one from the Open Quantum Materials Database"}, "ground_state": {"method": "r²SCAN+rVV10", "program": "dft", "energy_above_hull_meV_per_atom": 15, "magnetic_order": "none"}, "notes_on_the_results": {"notes": ["With no atom moved, it would take 2.49 eV in a run without spin, and perhaps far less with spin.", "Relaxing moves the nearest atoms: 3 Sn by between 0.42 Å inwards and 0.36 Å outwards.", "The crystal's gap in r²SCAN+rVV10 is 1.02 eV, and the vacancy leaves 2.0 electrons in it, about 0.5 eV above the valence band.", "A learned potential (PET-OMat) gave DFT its first guess. It also pushed the atoms around this vacancy to look for other minima, and the lowest that it reached in that way led DFT to the form that counts. Such a search can miss a still lower one. Also relaxed: the same site from its first guess, 0.21 eV higher (its largest move is Sn's 0.23 Å and its highest filled level lies about 1.1 eV above the valence band).", "The remaining notes are on the crystal's structure and ground state.", "Another structure of this formula, one from OQMD in space group Pmn2_1, lies 10 meV per atom below the crystal.", "At its size, the gap in r²SCAN+rVV10 is typically 20 to 40% too narrow, by our tests, and can be under half the real one."]}, "run_times": {"this_property": ["The learned potential PET-OMat, relaxations of a supercell with a vacancy (71 atoms, 1 defect position): 38 s on 16 vCPUs (AMD EPYC).", "r²SCAN+rVV10 relaxation in a fixed cell, 4 runs (2×2×2 k-mesh): from 23 s (71 atoms, 5 steps) to 1.8 min (72 atoms, 6 steps) on 16 vCPUs, summing to 3.5 min.", "r²SCAN+rVV10 single point, 6 runs (71 atoms): from 13 s (2×2×2 k-mesh) to 94 s (3×3×3 k-mesh) on 16 vCPUs, summing to 6.2 min.", "r²SCAN+rVV10 single point, 2 runs (6 atoms): 8 s (96 k-points) and 10 s (324 k-points) on 4 vCPUs (Intel Xeon).", "Together these used 2.8 vCPU-hours.", "Its runs, timed or not, include those on the perfect crystal, but not any shared ones behind its element's energy."]}}